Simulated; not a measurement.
{"formula": "Ti6Pb2O", "space_group": "P-3m1", "property": "a calculation that gave no result", "of": {"calculation": "small strains"}, "method": {"name": "small strains, for the crystal as relaxed in r²SCAN", "program": "The DFT code for the ground state"}, "caution": "The crystal's structure or ground state is in some doubt; see the notes after the results.", "structure": {"cell": {"a": 5.992, "c": 4.808}, "sites": [["Ti", "6i", 0.1612, 0.8388, 0.2655], ["Pb", "2d", "1/3", "2/3", 0.7626], ["O", "1a", 0, 0, 0]], "relaxed_in": "r²SCAN", "starting_structure": "a calculated one from the Open Quantum Materials Database"}, "ground_state": {"method": "r²SCAN", "program": "dft", "energy_above_hull_meV_per_atom": 0, "magnetic_order": "antiferromagnetic", "kind_of_order_is_decided_in_this_method": false}, "notes_on_the_results": {"notes": ["A strained cell's electrons did not reach self-consistency.", "The remaining notes are on the crystal's structure and ground state.", "The magnetic order is undecided, since the lowest states are too close to rank with confidence. DFT often gives a metal weak moments that the real one lacks, so this one's may not be real.", "In its magnetic order, a distortion strains the crystal by up to 0.4% and shifts atoms by up to 0.03 Å, which is averaged out in the structure that is given."]}, "run_times": {"this_calculation": ["r²SCAN relaxation in a fixed cell for the elastic constants, 4 runs (9 atoms, 1,694 k-points, spin-polarised): from 7.6 min (4 steps) to 16 min (6 steps) on 16 vCPUs (AMD EPYC), summing to 52 min.", "r²SCAN relaxation in a fixed cell for the elastic constants, with its SCF unconverged, 4 runs (9 atoms, 1,694 k-points, spin-polarised): from 31 min to 93 min (1 step) on 16 vCPUs (AMD EPYC), summing to 4.0 h.", "Together these used 77 vCPU-hours."]}}